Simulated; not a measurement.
{"formula": "EuRu2Ge2", "space_group": "I4/mmm", "property": "Mössbauer parameters", "of": {"nucleus": "99Ru"}, "method": {"name": "r²SCAN", "program": "dft", "known_error": "In our tests its isomer shifts missed 11 measured ones by 0.06 mm/s on average, of a range of 1.9."}, "notes": ["The parameters are for atoms at rest. Velocities are for the γ ray of 89.4 keV. The coupling is eQVzz, for the excited level's tabulated quadrupole moment Q of +231 mb (Stone, IAEA, INDC(NDS)-0833, 2021).", "The hyperfine field rests on the calculated magnetic order, leaves out its orbital and dipolar parts, which can be as large, and isn't given as a value. In our tests on two oxides, with parallel spins, it was 0.9 and 2.9 times the measured one.", "The isomer shift is against Ru metal, from the density at the nucleus by a straight line that is fitted to the measured shifts of 11 sites. Four of those are complex ions, which we calculated in salts of our own choice. We haven't compared this nucleus's calculated couplings with measured ones.", "Spin–orbit coupling is left out, which can move the gradients at and beside Eu. In our tests it moved some heavy elements' by next to nothing, and Bi's in Bi₂Se₃ by over half.", "The gradients are those of the magnetic state, whose order, uneven filling of the orbitals or slight distortion can give a site a gradient or an asymmetry that the structure's symmetry forbids.", "The remaining notes are on the crystal's structure and ground state.", "r²SCAN puts Eu's filled 4f levels too high, which narrows the gap of a compound of divalent Eu or closes it, and its volume can be 5% too small.", "r²SCAN can choose the wrong magnetic order in a metal."], "values": {"sites": {"Ru": {"isomer_shift_mm_per_s": -0.46, "quadrupole_coupling_mm_per_s": 0.46, "Vzz_1e21_V_per_m2": 5.99, "asymmetry": 0, "Vzz_axis": "along c", "contact_hyperfine_field_T": null}}}, "structure": {"cell": {"a": 4.282, "c": 10.095}, "sites": [["Eu", "2a", 0, 0, 0], ["Ru", "4d", 0, 0.5, 0.25], ["Ge", "4e", 0, 0, 0.3633]], "relaxed_in": "r²SCAN", "starting_structure": "a calculated one from the Materials Project"}, "ground_state": {"method": "r²SCAN", "program": "dft", "energy_above_hull_meV_per_atom": 0, "magnetic_order": "ferromagnetic"}, "notes_on_the_results": {"notes": ["At Ru the calculation gives a contact hyperfine field of −3.2 T, counted as positive along the crystal's net spin moment.", "By Löwdin's projections, Ru's d orbitals hold 7.50 electrons, and dxy + dx²−y² − (dxz + dyz)/2 − dz² is −0.20, with z along the axis of Vzz. These counts move charge from anions to cations, so they compare only between sites with like neighbours, and to about 0.03 electron. A positive imbalance makes Vzz more positive, but uneven p orbitals, which aren't counted, often outweigh it."]}, "run_times": {"this_property": ["r²SCAN single point with electric field gradients (5 atoms, 4,608 k-points, spin-polarised): 52 s on 16 vCPUs (AMD EPYC).", "r²SCAN single point with electric field gradients (5 atoms, 2,025 k-points, spin-polarised): 82 s on 4 vCPUs (AMD EPYC).", "r²SCAN single point (5 atoms, 1,024 k-points, spin-polarised): 57 s on 4 vCPUs (AMD EPYC).", "Together these used 23 vCPU-minutes."]}}